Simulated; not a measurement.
{"formula": "Y2PtSi3", "space_group": "P6/mmm", "property": "shifts of the vibrations at Γ with pressure", "method": {"name": "harmonic modes at Γ, from force constants by perturbation theory in r²SCAN, in cells with 2% less and more volume, with the shape and atoms relaxed", "program": "The DFT code, with our own scripts for the modes and their slopes", "known_error": "In our only test on a metal, Sb, the slope was nearly twice the measured one, while in 14 insulators without moments, half of 62 measured slopes, all under 10 cm⁻¹ per GPa, were met within 0.4."}, "notes": ["A Grüneisen parameter is −d ln ν/d ln V, and a slope is that times the frequency over the bulk modulus, both at zero pressure and 0 K.", "In our tests, two codes' Grüneisen parameters differed by up to 0.15 for lines above 170 cm⁻¹, and mostly by up to 0.4 for those from 90 to 150, and none under 90 was compared. For a line near 90 cm⁻¹ that pressure softens fast, they were −5.9 and −4.4.", "In our tests on 20 non-magnetic metals in r²SCAN, 1.5 times the k-points along each axis changed the highest line's Grüneisen parameter by 3% or less in 18, and by 10 and 14% in the other two.", "The k-points can move a metal's low modes far: in our tests a denser mesh raised one by half in one metal, and made a large imaginary one real in another.", "The values leave out spin–orbit coupling."], "caution": "Some of these results are doubtful; see the notes after them.", "structure": {"cell": {"a": 8.099, "c": 4.12}, "sites": [["Y", "1a", 0, 0, 0], ["Y", "3f", 0.5, 0, 0], ["Pt", "2d", "1/3", "2/3", 0.5], ["Si", "6m", 0.166, 0.332, 0.5]], "relaxed_in": "r²SCAN", "starting_structure": "a calculated one from the Materials Cloud three-dimensional crystals database, as copied in the data set Massive Atomic Diversity"}, "values": {"highest_mode_slope_cm-1_per_GPa": 6.4, "highest_mode_gruneisen_parameter": 1.46, "least_gruneisen_parameter_of_modes_from_50_cm-1": 0.8, "modes": [{"frequency_cm-1": 72, "symmetry": "B1g", "allowed_in": "neither Raman nor infrared", "gruneisen_parameter": 1.8, "slope_cm-1_per_GPa": 1.2, "kinetic_energy_and_motion": "Pt 100%"}, {"frequency_cm-1": 98, "symmetry": "A2u", "allowed_in": "infrared", "gruneisen_parameter": 1.9, "slope_cm-1_per_GPa": 1.7, "kinetic_energy_and_motion": "Pt 52%, Y 35%"}, {"frequency_cm-1": 100, "symmetry": "E2g", "allowed_in": "Raman", "gruneisen_parameter": 1.1, "slope_cm-1_per_GPa": 1.0, "kinetic_energy_and_motion": "Pt 89%"}, {"frequency_cm-1": 116, "symmetry": "E2u", "allowed_in": "neither Raman nor infrared", "gruneisen_parameter": 2.6, "slope_cm-1_per_GPa": 2.7, "kinetic_energy_and_motion": "Y 59%, Si 41%"}, {"frequency_cm-1": 118, "symmetry": "B1u", "allowed_in": "neither Raman nor infrared", "gruneisen_parameter": 1.9, "slope_cm-1_per_GPa": 2.0, "kinetic_energy_and_motion": "Y 100%"}, {"frequency_cm-1": 126, "symmetry": "E1u", "allowed_in": "infrared", "gruneisen_parameter": 1.6, "slope_cm-1_per_GPa": 1.9, "kinetic_energy_and_motion": "Y 87%"}, {"frequency_cm-1": 128, "symmetry": "E1u", "allowed_in": "infrared", "gruneisen_parameter": 2.3, "slope_cm-1_per_GPa": 2.7, "kinetic_energy_and_motion": "Y 90%"}, {"frequency_cm-1": 139, "symmetry": "B1g", "allowed_in": "neither Raman nor infrared", "gruneisen_parameter": 1.8, "slope_cm-1_per_GPa": 2.3, "kinetic_energy_and_motion": "Si 100%"}, {"frequency_cm-1": 140, "symmetry": "B2u", "allowed_in": "neither Raman nor infrared", "gruneisen_parameter": 2.3, "slope_cm-1_per_GPa": 2.9, "kinetic_energy_and_motion": "Y 98%"}, {"frequency_cm-1": 142, "symmetry": "E1u", "allowed_in": "infrared", "gruneisen_parameter": 2.1, "slope_cm-1_per_GPa": 2.7, "kinetic_energy_and_motion": "Y 75%, Pt 24%"}, {"frequency_cm-1": 155, "symmetry": "A2u", "allowed_in": "infrared", "gruneisen_parameter": 2.4, "slope_cm-1_per_GPa": 3.3, "kinetic_energy_and_motion": "Y 94%"}, {"frequency_cm-1": 191, "symmetry": "E2u", "allowed_in": "neither Raman nor infrared", "gruneisen_parameter": 1.76, "slope_cm-1_per_GPa": 3.0, "kinetic_energy_and_motion": "Si 59%, Y 41%"}, {"frequency_cm-1": 200, "symmetry": "E1g", "allowed_in": "Raman", "gruneisen_parameter": 1.24, "slope_cm-1_per_GPa": 2.2, "kinetic_energy_and_motion": "Si 100%"}, {"frequency_cm-1": 203, "symmetry": "A2g", "allowed_in": "neither Raman nor infrared", "gruneisen_parameter": 0.95, "slope_cm-1_per_GPa": 1.7, "kinetic_energy_and_motion": "Si 100%"}, {"frequency_cm-1": 249, "symmetry": "A2u", "allowed_in": "infrared", "gruneisen_parameter": 1.69, "slope_cm-1_per_GPa": 3.8, "kinetic_energy_and_motion": "Si 69%, Y 31%"}, {"frequency_cm-1": 267, "symmetry": "E1u", "allowed_in": "infrared", "gruneisen_parameter": 1.36, "slope_cm-1_per_GPa": 3.3, "kinetic_energy_and_motion": "Si 81%"}, {"frequency_cm-1": 326, "symmetry": "E2g", "allowed_in": "Raman", "gruneisen_parameter": 1.27, "slope_cm-1_per_GPa": 3.7, "kinetic_energy_and_motion": "Si 89%; stretches Pt–Si"}, {"frequency_cm-1": 384, "symmetry": "B2u", "allowed_in": "neither Raman nor infrared", "gruneisen_parameter": 0.8, "slope_cm-1_per_GPa": 2.8, "kinetic_energy_and_motion": "Si 98%; stretches Pt–Si"}, {"frequency_cm-1": 443, "symmetry": "A1g", "allowed_in": "Raman", "gruneisen_parameter": 1.24, "slope_cm-1_per_GPa": 5.0, "kinetic_energy_and_motion": "Si 100%; stretches Pt–Si"}, {"frequency_cm-1": 454, "symmetry": "E1u", "allowed_in": "infrared", "gruneisen_parameter": 1.23, "slope_cm-1_per_GPa": 5.0, "kinetic_energy_and_motion": "Si 97%; stretches Pt–Si and Si–Si"}, {"frequency_cm-1": 468, "symmetry": "E2g", "allowed_in": "Raman", "gruneisen_parameter": 1.27, "slope_cm-1_per_GPa": 5.4, "kinetic_energy_and_motion": "Si 99%; stretches Si–Si"}, {"frequency_cm-1": 486, "symmetry": "B1u", "allowed_in": "neither Raman nor infrared", "gruneisen_parameter": 1.46, "slope_cm-1_per_GPa": 6.4, "kinetic_energy_and_motion": "Si 100%; stretches Si–Si"}], "bulk_modulus_GPa": 111, "percent_change_of_axes_for_1_percent_of_volume": {"a": 0.23, "c": 0.54}}, "ground_state": {"method": "r²SCAN", "program": "dft", "energy_above_hull_meV_per_atom": 0, "magnetic_order": "none"}, "notes_on_the_results": {"notes": ["If it's really a metal, free electrons largely hide the infrared lines.", "A separate calculation of its harmonic spectrum, by frozen waves, found no imaginary mode at its own wavevectors.", "The remaining notes are on the crystal's structure and ground state.", "The crystal's relaxation began in space group P6_3/mmc with 24 atoms in the primitive cell, and ended within 0.03 Å of the higher symmetry of space group P6/mmm.", "Learned potentials relaxed some other structures of this formula and put them higher, and DFT didn't calculate them, so one may still be lower."]}, "run_times": {"this_property": ["r²SCAN relaxation in a fixed cell, 5 runs (12 atoms, 432 k-points): from 8 s (2 steps) to 13 s (3 steps) on 16 vCPUs (AMD EPYC), summing to 50 s.", "r²SCAN DFPT Γ-point phonons with their ground state, 3 runs (12 atoms, 432 k-points): 7.3 to 8.4 min each on 16 vCPUs (AMD EPYC), summing to 23 min.", "Together these used 6.4 vCPU-hours."]}}